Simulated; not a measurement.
{"series": "CH3CH(CH3)NC(CH2)NCH(CH3)CH3* → CH3CH(CH3)NC(CH2)NC(CH3)CH3* + H*, on the clean faces of conductors", "what_changes": "the face", "about": "These values are gathered from the members' own records, and the series may have further members that aren't given here. A pair of members is compared in the methods that have both. The methods disagree on it if two put it in opposite orders, each by more than any stated margin, and it's otherwise too close to tell if one is within that margin. Signs are counted likewise. A percentage is null where the mean size is within the margin. Agreement between methods doesn't show that they're right.", "quantities": [{"quantity": "the reaction's energy, in eV", "methods_and_checks": ["Plane-wave PAW DFT. rev-vdW-DF2 made the structures and vibrations, from starts that learned potentials proposed, and r²SCAN+rVV10, optB88-vdW and RPBE are single points on those structures. optB88-vdW is close kin to rev-vdW-DF2, so their agreement shows little, and RPBE has no dispersion, so it binds large fragments too weakly. A star marks what is adsorbed. Each fragment is alone in its cell on a clean face, where a film that grows is crowded and rough. Energies are electronic, with no zero-point energy unless they say so. Against 9 binding energies of H, O and small molecules on Ru, Rh and Ir, derived from measurements, the mean absolute error was 0.33 eV (29% of the mean size) in rev-vdW-DF2, 0.49 (43%) in r²SCAN+rVV10, 0.33 (29%) in optB88-vdW and 0.29 (25%) in RPBE. In rev-vdW-DF2, all of them were too strong. RPBE's error is mostly that of NH₃ and two alkanes, which it binds too weakly or not at all. In rev-vdW-DF2, 7 differences between them of over 0.2 eV (0.61 on average) were 25% off, and 100% had the right sign. So rev-vdW-DF2 missed our pass mark (0.2 eV and 25%, with differences under 50% off and 85% right in sign). Trends between faces are barely tested. No measured case had a halogen, a precursor or a large ligand, or was on Mo or a compound."], "members": [{"member": "NiSi(111)", "rev-vdW-DF2": -0.1, "r²SCAN+rVV10": -0.17, "optB88-vdW": -0.09, "RPBE": 0.21}, {"member": "η₂-CuAl(001)", "rev-vdW-DF2": 0.6, "r²SCAN+rVV10": 0.84, "optB88-vdW": 0.5, "RPBE": 0.68}], "agreement": {"margin": 0.05, "all methods but RPBE": {"on_each_member's_sign": {"agree": 2, "disagree": 0}, "on_each_pair's_order": {"agree": 1, "disagree": 0}}, "all methods": {"on_each_member's_sign": {"agree": 1, "disagree": 1}, "on_each_pair's_order": {"agree": 1, "disagree": 0}}, "r²SCAN+rVV10 against rev-vdW-DF2": {"on_each_member's_sign": {"agree": 2, "disagree": 0}, "on_each_pair's_order": {"agree": 1, "disagree": 0}, "mean_difference": 0.085, "mean_absolute_difference_as_percent_of_the_mean_size": 44.3, "mean_absolute_difference_in_changes_between_members_as_percent_of_their_mean_size": 44.3}, "optB88-vdW against rev-vdW-DF2": {"on_each_member's_sign": {"agree": 2, "disagree": 0}, "on_each_pair's_order": {"agree": 1, "disagree": 0}, "mean_difference": -0.045, "mean_absolute_difference_as_percent_of_the_mean_size": 15.7, "mean_absolute_difference_in_changes_between_members_as_percent_of_their_mean_size": 15.7}, "RPBE against rev-vdW-DF2": {"on_each_member's_sign": {"agree": 1, "disagree": 1}, "on_each_pair's_order": {"agree": 1, "disagree": 0}, "mean_difference": 0.195, "mean_absolute_difference_as_percent_of_the_mean_size": 55.7, "mean_absolute_difference_in_changes_between_members_as_percent_of_their_mean_size": 32.9}}}, {"quantity": "the barrier, as the rise from the reactants to the highest of them, the top and the products, in eV", "methods_and_checks": ["Plane-wave PAW DFT. rev-vdW-DF2 made the structures and vibrations, from starts that learned potentials proposed, and r²SCAN+rVV10, optB88-vdW and RPBE are single points on those structures. optB88-vdW is close kin to rev-vdW-DF2, so their agreement shows little, and RPBE has no dispersion, so it binds large fragments too weakly. A star marks what is adsorbed. Each fragment is alone in its cell on a clean face, where a film that grows is crowded and rough. Energies are electronic, with no zero-point energy unless they say so. Against 15 barriers of small molecules on Ru, Rh, Ir and NiAl, derived from measurements (three are those of functionals that match molecular beams, one of them RPBE), the mean absolute error was 0.41 eV (46% of the mean size) in rev-vdW-DF2, 0.50 (55%) in r²SCAN+rVV10, 0.35 (39%) in optB88-vdW and 0.16 (18%) in RPBE. On average rev-vdW-DF2 put the 7 from the gas 0.56 eV (77%) too low, the 5 splittings on the surface 0.29 eV (31%) too low and the 3 recombinations 0.28 eV (22%) too high. In rev-vdW-DF2, 29 differences between them of over 0.2 eV (0.87 on average) were 58% off, and 86% had the right sign. So rev-vdW-DF2 missed our pass mark (0.2 eV and 25%, with differences under 50% off and 85% right in sign). RPBE met it. Trends between faces are barely tested. No measured case had a halogen, a precursor or a large ligand, or was on Mo or a silicide."], "members": [{"member": "NiSi(111)", "rev-vdW-DF2": 1.19, "r²SCAN+rVV10": 1.32, "optB88-vdW": 1.19, "RPBE": 1.42}, {"member": "η₂-CuAl(001)", "rev-vdW-DF2": 1.27, "r²SCAN+rVV10": 1.44, "optB88-vdW": 1.24, "RPBE": 1.34}], "agreement": {"margin": 0.05, "all methods but RPBE": {"on_each_member's_sign": {"agree": 2, "disagree": 0}, "on_each_pair's_order": {"agree": 0, "disagree": 0, "too_close_to_tell": 1}}, "all methods": {"on_each_member's_sign": {"agree": 2, "disagree": 0}, "on_each_pair's_order": {"agree": 0, "disagree": 1}}, "r²SCAN+rVV10 against rev-vdW-DF2": {"on_each_member's_sign": {"agree": 2, "disagree": 0}, "on_each_pair's_order": {"agree": 1, "disagree": 0}, "mean_difference": 0.15, "mean_absolute_difference_as_percent_of_the_mean_size": 12.2, "mean_absolute_difference_in_changes_between_members_as_percent_of_their_mean_size": 50.0}, "optB88-vdW against rev-vdW-DF2": {"on_each_member's_sign": {"agree": 2, "disagree": 0}, "on_each_pair's_order": {"agree": 0, "disagree": 0, "too_close_to_tell": 1}, "mean_difference": -0.015, "mean_absolute_difference_as_percent_of_the_mean_size": 1.2, "mean_absolute_difference_in_changes_between_members_as_percent_of_their_mean_size": 37.5}, "RPBE against rev-vdW-DF2": {"on_each_member's_sign": {"agree": 2, "disagree": 0}, "on_each_pair's_order": {"agree": 0, "disagree": 1}, "mean_difference": 0.15, "mean_absolute_difference_as_percent_of_the_mean_size": 12.2, "mean_absolute_difference_in_changes_between_members_as_percent_of_their_mean_size": 200.0}}}]}